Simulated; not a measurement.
{"formula": "V2O5", "space_group": "Cc", "property": "point defect", "of": {"defect": "interstitial H"}, "method": {"name": "HSE06 supercell at one k-point, with the atoms held where r²SCAN left them after a search in PBEsol, and corrected for its size", "program": "VASP 6.6.1, with our DFT code for the band gap and the permittivities, and pydefect 0.10.1 for the correction"}, "notes": ["Charges from +1 to −1 were calculated, in a supercell of 70 atoms whose images lie 10.5 Å apart. There, at one mean-value k-point, away from Γ, VASP relaxed eleven defect structures with PBEsol, and then, with r²SCAN, the best at each charge that the defect held. A relaxation stops, often at its first step in the second functional, once it is predicted to gain under 4 meV more in the first or 8 meV in the second, and that gain is counted. One that runs out of steps may have up to 50 meV left. The size correction (after Kumagai and Oba) uses a static permittivity of 16 to 34 by axis.", "Only its likeliest places were calculated, so a lower one may have been missed. Only the nearest neighbours are listed, so longer bonds may be left out.", "In such a compound of V, HSE06's gap may be too wide as well as too narrow, and the levels' depths err with it.", "The remaining notes are on the crystal's structure and ground state.", "The gap in r²SCAN is typically 20 to 30% too narrow, by our tests."], "caution": "Some of these results are doubtful; see the notes after them.", "values": {"host_band_gap_eV": 2.98, "stable_charges": [1, 0], "further_charges_may_be_stable": true, "transition_levels": [{"charges": "+1/0", "above_valence_band_eV": 2.32, "below_conduction_band_eV": 0.66}]}, "structure": {"cell": {"a": 7.603, "b": 7.31, "c": 7.568, "beta": 116.41}, "sites": [["V", "4a", 0, 0.1266, 0], ["V", "4a", 0.2024, 0.2708, 0.7061], ["O", "4a", 0.1191, 0.2632, 0.9038], ["O", "4a", 0.1623, -0.0197, 0.1732], ["O", "4a", 0.3306, 0.5039, 0.3222], ["O", "4a", 0.3906, 0.245, 0.6119], ["O", "4a", 0.5167, 0.1575, 0.0203]], "relaxed_in": "r²SCAN", "starting_structure": "a calculated one from the Open Quantum Materials Database"}, "ground_state": {"method": "r²SCAN", "program": "our DFT code", "energy_above_hull_meV_per_atom": 15, "magnetic_order": "none"}, "notes_on_the_results": {"notes": ["VASP then ran HSE06 on two of the defect's structures and on the perfect cell, with the atoms held. Those are the states that were stable in r²SCAN or might become so, and the hybrid hasn't tested any other charge. The valence-band top is the perfect cell's highest level, moved by r²SCAN's step from its k-point to the true top, and the gap of 3.0 eV is HSE06's by our DFT code.", "As the Fermi level rises through the gap, the defect's charge goes from +1 to 0. (+1/0) lies 2.32 eV above the valence-band top and 0.66 eV below the conduction-band bottom. No negative state was found to be stable in the gap (but no starting structure put a second electron into the first one's distortion).", "Counting from the valence-band top, the study from r²SCAN's energies, in the same gap, has (+1/0) at 2.60 eV. That study's energy at a charge of 0 isn't plain r²SCAN's, whose self-interaction tends to spread a carrier. The trapped electron's energy is taken from its orbital, as calculated in the same structure without that carrier.", "At a charge of +1, it has 1 O at 1.01 Å. At a charge of 0, with one unpaired electron and 73% of the atoms' spin on one V, it has 1 O at 1.00 Å.", "At a charge of 0, HSE06 leaves a force of 1.0 eV/Å, net of any in the perfect cell, on an atom, so that state might gain up to some tenths of an eV by relaxing. With self-interaction taken out, the study in r²SCAN traps an electron 0.37 eV from the conduction-band bottom, at a charge of 0. Methods can differ by half an eV or more on such a carrier, even on one structure.", "The remaining notes are on the crystal's structure and ground state.", "The crystal lies 15 meV per atom above another structure of this formula, one from our own calculations in space group P4/n."], "on_the_method": {"known_error": "This sort of defect wasn't checked systematically, but donors' levels deeper than 0.1 eV were 0.3 eV from measured ones on average, and anion vacancies' 0.5 eV."}}, "run_times": {"this_property": ["Our DFT code, r²SCAN single point (14 atoms, 63 k-points): 11 s on 4 vCPUs (AMD EPYC).", "Our DFT code, HSE06 single point with band energies (14 atoms, 63 k-points, bands at 2 k-points): 73 s on 16 vCPUs (AMD EPYC).", "Our DFT code, r²SCAN single point with band energies (14 atoms, 96 k-points, bands at 4 k-points): 15 s on 4 vCPUs (AMD EPYC).", "Our DFT code, r²SCAN DFPT Γ-point phonons, permittivity and Born charges with their ground state (14 atoms, 100 k-points, further k-points of its own for the field's response): 50 s on 16 vCPUs (AMD EPYC).", "pydefect, finite-size charge corrections, 19 runs: 2 to 4 s each on 4 vCPUs, summing to 49 s.", "Its runs, timed or not, include those on the perfect crystal, and the semilocal search for the defect's structures."]}}